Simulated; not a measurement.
{"formula": "LaAgTe2", "space_group": "P-42_1m", "property": "orbital make-up of the electronic states", "method": {"name": "r²SCAN+rVV10, with Löwdin's projections of the states", "program": "our DFT code", "known_error": "In our tests on 61 crystals, our DFT code and VASP agreed within 0.05 eV on a centre and 1 point on a share nine times in ten, but another choice of orbitals often changes a share by 10 to 60% of itself, and typically moves a centre by 0.1 eV, or by 0.3 for an early metal's d and 0.7 for a metal's p."}, "notes": ["Our DFT code projects the states on free atoms' orbitals, made orthogonal by Löwdin's method, and our own script averages over energy, so counts and shares are approximate.", "A shell's centre is the mean energy of the middle 80% of its filled states, over all its element's atoms, and its marks are the means around their 10% and 90% points. Its count includes its share of the bonds, so a formally empty shell has one too.", "Energies are from the valence-band top, and states are counted down to −12 eV, or −17 for La 5d, Te 5s and Te 5p. A shell may have gaps between its marks, so its centre is a mean and needn't be a level. Weight in a distant band can pull a mark far out, and the centre too.", "The shares of the highest filled and the lowest empty state are means over any states that are degenerate with them. Those within 0.3 eV can differ, since a flatter band nearby can outweigh that state.", "The rest of the states lies in shells that aren't named, such as most elements' outer s, or in no orbital, as between the atoms. At the lowest empty state it is so large that the named shells are a poor description. Most metals' empty p shells aren't projected on, so their neighbours' counts and shares take in part of that weight.", "The d shell of La is wide enough to take in part of the neighbours' states, so its weight in the filled states can be too high.", "The f shell of La is empty in the free atom, so its count is mixed in from other states, and its weight in the filled states depends much on the projection.", "r²SCAN puts the empty f levels of La too low, so their share of the lowest empty states can be too high.", "These states are calculated without spin–orbit coupling, which would split Te 5p.", "The remaining notes are on the crystal's structure and ground state.", "r²SCAN+rVV10 puts Cu's and Ag's filled d levels too high, so such a compound's gap is typically 0.6 to 1.1 eV too narrow, and can close."], "structure": {"cell": {"a": 7.34, "c": 4.893}, "sites": [["Ag", "2a", 0, 0, 0], ["La", "2c", 0, 0.5, 0.2195], ["Te", "4e", 0.2007, 0.7007, 0.7323]], "relaxed_in": "r²SCAN+rVV10", "starting_structure": "a calculated one from the Alexandria database"}, "values": {"filled_shells": {"Ag 4d": {"electrons_per_atom": 9.9, "centre_eV": -3.73, "lower_mark_eV": -4.1, "upper_mark_eV": -2.4}, "La 5d": {"electrons_per_atom": 1.9, "centre_eV": null, "lower_mark_eV": null, "upper_mark_eV": -1.1}, "La 4f": {"electrons_per_atom": 0.2, "centre_eV": -1.19, "lower_mark_eV": -3.7, "upper_mark_eV": -0.5}, "Te 5s": {"electrons_per_atom": 1.7, "centre_eV": -10.48, "lower_mark_eV": -10.8, "upper_mark_eV": -9.5}, "Te 5p": {"electrons_per_atom": 4.6, "centre_eV": -2.04, "lower_mark_eV": -4.0, "upper_mark_eV": -0.6}}, "shares_within_0.3_eV_of_the_valence_band_top_percent": {"Te 5p": 80, "Ag 4d": 11, "La 4f": 3, "La 5d": 2, "the rest": 3}, "shares_within_0.3_eV_of_the_conduction_band_bottom_percent": {"La 5d": 46, "Te 5p": 10, "Te 5s": 6, "La 4f": 4, "the rest": 35}, "shares_of_the_highest_filled_state_percent": {"Te 5p": 84, "Ag 4d": 11, "La 5d": 2, "the rest": 3}, "shares_of_the_lowest_empty_state_percent": {"La 5d": 39, "Te 5p": 9, "Te 5s": 8, "La 4f": 2, "Ag 4d": 1, "the rest": 41}}, "ground_state": {"method": "r²SCAN+rVV10", "program": "our DFT code", "energy_above_hull_meV_per_atom": 85, "magnetic_order": "none"}, "notes_on_the_results": {"notes": ["Part of La 5d lies far down, among the s bands, which pull its lower mark down to −9.1 eV, and can pull its centre too, which comes out at −2.85 eV, so neither is given as a value.", "The remaining notes are on the crystal's structure and ground state.", "Another structure of this formula, one from Alexandria in space group P2_1/c, lies 79 meV per atom below the crystal."]}, "run_times": {"this_property": ["Our DFT code, r²SCAN+rVV10 single point with density of states (8 atoms, 80 k-points, 768-point k-mesh for the density of states): 39 s on 16 vCPUs (Intel Xeon)."]}}